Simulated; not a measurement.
{"formula": "Zn3TeSe2", "space_group": "Cc", "property": "point defect", "of": {"defect": "Te vacancy"}, "method": {"name": "DD-RSH-CAM supercell at one k-point, with the atoms held where r²SCAN+rVV10 left them after a search in PBEsol, and corrected for its size", "program": "VASP 6.6.1, with our DFT code for the band gap and the permittivities, and pydefect 0.10.1 for the correction", "known_error": "Seven anion vacancies' levels were 0.2 eV from measured ones on average."}, "notes": ["Charges from +2 to 0 were calculated, in a supercell of 48 atoms whose images lie 10.8 Å apart. There, at one mean-value k-point, away from Γ, VASP relaxed seven defect structures with PBEsol, and then, with r²SCAN+rVV10, the best at each charge that the defect held. A relaxation stops, often at its first step in the second functional, once it is predicted to gain under 4 meV more in the first or 8 meV in the second, and that gain is counted. One that runs out of steps may have up to 50 meV left. The size correction (after Kumagai and Oba) uses a static permittivity of 9.8.", "VASP then ran DD-RSH-CAM on four of the defect's structures and on the perfect cell, with the atoms held. Those are the states that were stable in r²SCAN or might become so, and the hybrid hasn't tested any other charge. The valence-band top is the perfect cell's highest level, moved by r²SCAN's step from its k-point to the true top, and the gap of 2.8 eV is DD-RSH-CAM's by our DFT code. These values leave out spin–orbit coupling, which narrows the ground state's gap by 0.16 eV. DD-RSH-CAM's share of exact exchange falls from 100% at short range to 14% at long range, which is the inverse of the crystal's electronic permittivity, and is half way between at 0.4 Å.", "The remaining notes are on the crystal's structure and ground state.", "The gap in r²SCAN+rVV10 is typically 20 to 30% too narrow, by our tests.", "With spin–orbit coupling a gap in r²SCAN+rVV10 is usually too narrow, so it needn't be nearer the real one than the gap without."], "caution": "Some of these results are doubtful; see the notes after them.", "structure": {"cell": {"a": 7.088, "b": 12.278, "c": 7.086, "beta": 109.43}, "sites": [["Zn", "4a", 0, 0.0824, 0], ["Zn", "4a", 0.0215, 0.2409, 0.5016], ["Zn", "4a", 0.0264, 0.4066, 0.0202], ["Te", "4a", 0.3911, 0.0853, 0.1315], ["Se", "4a", 0.39, 0.2541, 0.6326], ["Se", "4a", 0.3912, 0.4172, 0.1319]], "relaxed_in": "r²SCAN+rVV10", "starting_structure": "a calculated one from the Alexandria database"}, "values": {"host_band_gap_eV": 2.81, "stable_charges": null, "transition_levels": [{"charges": "+2/0", "above_valence_band_eV": 1.38, "below_conduction_band_eV": 1.43}]}, "ground_state": {"method": "r²SCAN+rVV10", "program": "our DFT code", "energy_above_hull_meV_per_atom": 14, "magnetic_order": "none"}, "notes_on_the_results": {"notes": ["The study in r²SCAN has these doubts. A separate search, for the crystal's doping limits, found this defect lower, with a formation energy at the valence-band top of 4.42 eV at a charge of −1, 5.99 eV at −2 and 8.97 eV at −3. So which charges are stable isn't settled, nor is any level or energy that this undercuts. The hybrid ran only on its structures, so a level beside a charge of −1, −2 and −3 isn't settled here either.", "As the Fermi level rises through the gap, the defect's charge seems to go from +2 to 0. (+2/0) lies 1.38 eV above the valence-band top and 1.43 eV below the conduction-band bottom. It takes more than one electron at once (negative U), and there the charge +1 lies 0.41 eV higher. No negative state was found to be stable in the gap.", "Counting from the valence-band top, the study from r²SCAN+rVV10's energies, in HSE06's gap of 2.3 eV, has (+2/0) at 1.03 eV. That puts (+2/0) 1.25 eV below HSE06's conduction-band bottom.", "At a charge of +2, its 4 nearest Zn (at first 2.61 Å away) move about 0.5 Å outwards. At a charge of 0, its 4 nearest Zn (at first 2.61 Å away) move by up to 0.5 Å outwards and 0.8 Å inwards.", "No run was made at a negative charge, since the search stops where PBEsol shows no level of the defect's own for more electrons, so such a state isn't ruled out."]}, "run_times": {"this_property": ["Our DFT code, r²SCAN DFPT permittivity and Born charges with their ground state (12 atoms, 60 k-points, 6×6×6 k-mesh for the density and further k-points of its own for the field's response): 2.1 min on 16 vCPUs (AMD EPYC).", "Our DFT code, RPA@r²SCAN dielectric matrix at one q-point with its ground state (12 atoms, 3 k-points, 1,213 empty bands, 150 eV screening cutoff): 32 s on 16 vCPUs (AMD EPYC).", "Our DFT code, DD-RSH-CAM single point (12 atoms, 36 k-points): 2.2 min on 16 vCPUs (AMD EPYC).", "Our DFT code, r²SCAN single point (12 atoms, 36 k-points): 19 s on 4 vCPUs (Intel Xeon Platinum 8259CL).", "Our DFT code, r²SCAN single point (12 atoms, 135 k-points): 13 s on 16 vCPUs (Intel Xeon).", "Our DFT code, r²SCAN single point with band energies (12 atoms, 36 k-points, bands at 64 k-points): 9 s on 16 vCPUs (AMD EPYC).", "Our DFT code, r²SCAN single point with band energies, 2 runs (12 atoms): 10 s (36 k-points, bands at 5 k-points) and 36 s (4×4×4 k-mesh, bands at 4 k-points) on 4 vCPUs.", "Our DFT code, HSE06 single point (12 atoms, 36 k-points): 76 s on 16 vCPUs (AMD EPYC).", "Our DFT code, r²SCAN DFPT Γ-point phonons, permittivity and Born charges with their ground state (12 atoms, 60 k-points, 6×6×6 k-mesh for the density and further k-points of its own for the field's response): 10 s on one H100 GPU.", "pydefect, finite-size charge corrections, 13 runs: 2 to 3 s each on 4 vCPUs (AMD EPYC), summing to 27 s.", "Its runs, timed or not, include those on the perfect crystal, and the semilocal search for the defect's structures."]}}